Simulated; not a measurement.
{"formula": "Sr2Ag5Ga5", "space_group": "Pmmm", "property": "electric field gradients and quadrupole couplings", "method": {"name": "r²SCAN", "program": "dft", "known_error": "In our tests on 74 crystals, 83 quadrupole couplings of various elements lay typically 10% from the measured ones, and within 25% four times in five, though small ones can be far off."}, "notes": ["The gradients are for atoms at rest. Vzz is the tensor's principal value of largest size. A coupling is the size of eQVzz/h, for the isotope's tabulated quadrupole moment Q (Stone, IAEA, INDC(NDS)-0833, 2021). A site's number counts its element's sites in the structure's order."], "caution": "Some of these results are doubtful; see the notes after them.", "values": {"sites": {"Sr1": {"Vzz_1e21_V_per_m2": 3.77, "asymmetry": 0.02, "isotope": "87Sr", "quadrupole_coupling_size_MHz": 27.8, "highest_NQR_line_MHz": 4.64}, "Sr2": {"Vzz_1e21_V_per_m2": 3.32, "asymmetry": 0.32, "isotope": "87Sr", "quadrupole_coupling_size_MHz": 24.5, "highest_NQR_line_MHz": 4.05}, "Ag1": {"Vzz_1e21_V_per_m2": 5.93, "asymmetry": 0.26}, "Ag2": {"Vzz_1e21_V_per_m2": -5.79, "asymmetry": 0.34}, "Ag3": {"Vzz_1e21_V_per_m2": -5.02, "asymmetry": 0.16}, "Ga1": {"Vzz_1e21_V_per_m2": -3.29, "asymmetry": 0.39, "Vzz_axis": "along a", "isotope": "69Ga", "quadrupole_coupling_size_MHz": 13.6, "highest_NQR_line_MHz": 6.97}, "Ga2": {"Vzz_1e21_V_per_m2": -3.63, "asymmetry": 0.39, "Vzz_axis": "along a", "isotope": "69Ga", "quadrupole_coupling_size_MHz": 15.0, "highest_NQR_line_MHz": 7.69}}}, "structure": {"cell": {"a": 4.477, "b": 5.525, "c": 9.847}, "sites": [["Sr", "1a", 0, 0, 0], ["Sr", "1g", 0, 0.5, 0.5], ["Ag", "1d", 0.5, 0, 0.5], ["Ag", "2q", 0, 0, 0.3206], ["Ag", "2r", 0, 0.5, 0.1656], ["Ga", "1f", 0.5, 0.5, 0], ["Ga", "4v", 0.5, 0.2522, 0.2527]], "relaxed_in": "r²SCAN", "starting_structure": "a calculated one from the Alexandria database"}, "ground_state": {"method": "r²SCAN", "program": "dft", "energy_above_hull_meV_per_atom": 51, "magnetic_order": "none"}, "notes_on_the_results": {"notes": ["At Ga1, a coarser mesh of k-points changes the gradient by 6%.", "By Löwdin's projections, Ga1's p orbital along the axis of Vzz holds 0.91 electrons, and the two across it 0.72 each on average; Ga2's p orbital along the axis of Vzz holds 0.93 electrons, and the two across it 0.77 each on average. These counts move charge from anions to cations, so they compare only between sites with like neighbours, and to about 0.03 electron. In our tests an imbalance of under 0.2 electron followed the gradient poorly.", "At Sr1, Sr2, Ag1, Ag2 and Ag3, a coarser mesh of k-points may change the gradient by up to a quarter, or by 0.04 × 10²¹ V/m² where it is small."]}, "run_times": {"this_property": ["r²SCAN single point with electric field gradients (12 atoms, 770 k-points): 18 s on 16 vCPUs (AMD EPYC).", "r²SCAN single point with electric field gradients (12 atoms, 360 k-points): 82 s on 4 vCPUs (Intel Xeon).", "r²SCAN single point (12 atoms, 360 k-points): 32 s on 4 vCPUs (AMD EPYC).", "Together these used 12 vCPU-minutes."]}}